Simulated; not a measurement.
{"material": "amorphous Ge₂₂Te₆₃Se₁₅", "family": "infrared chalcogenide glasses", "design": {"base": "Te", "second": "Ge", "second_percent": 22, "third": "Se", "third_percent": 15, "fourth": null, "fourth_percent": 0}, "nominal_atomic_percent": {"Ge": 22.0, "Se": 15.0, "Te": 63.0}, "method": "One cell of this glass, which learned potentials quenched from the melt and DFT then relaxed. One cell's values scatter about the glass's. The melts were cooled under a load, which was chosen to bring six trial glasses near their measured densities. So fast a quench leaves more disorder than a real glass has, and the composition may really crystallise or unmix. VASP then calculated the cells in r²SCAN+rVV10 at one k-point, without spin. A cell counts as relaxed if no force is over 0.15 eV/Å. A learned potential proposes how the ions follow a strain or a field, and directions in which it slides are pinned. That can leave one cell's modulus a fifth too high. The moduli are Voigt's averages, an upper bound. Neighbours are counted within 0.4 Å of the sum of their covalent radii but not across four-membered rings, and their means are over the atoms. The mean bond length averages each kind of bond's median. The formation energy is from the elements' crystals and molecules, whose runs had their own cutoff and k-meshes, with no correction. The electrons' responses are plain r²SCAN's. The spectrum is of independent electrons on a finer mesh, with the empty bands raised by HSE06's shift. Tauc's line is fitted where α is 100,000 to 400,000 per cm. The index is at 1550 nm, from that spectrum alone. The index leaves out the defects' absorption, below the Tauc gap or under 0.25 eV in r²SCAN. A nearly gapless cell's index can be a fifth from the others'.", "check_against_measurements": {"summary": "Against measurements on chalcogenide films and glasses, this method's mean error, and its root-mean-square error in a change, were: density 3% low and 4% (32 cases, and 1 with no value); Young's modulus 14% low and 20% (32 cases); index 7% high and 11% (18 cases); dielectric constant κ 4% high and 24% (8 cases, and 2 with no value); Tauc gap 22% low and 29% (27 cases). Over amorphous materials of all sorts, they were 1% high and 2% for 50 bond lengths, and 1% high and 13% for 53 coordination numbers. Between like materials the Tauc gap did no better than predicting no change. There were too few cases to judge dielectric constant κ. No formation energy or thermal conductivity was compared.", "properties": {"density": {"bar": "met", "least_change_taken_as_resolved": "10%"}, "Young's modulus": {"bar": "missed, with an error in a change of 20%, against a bar of 13% and 44% for predicting no change", "least_change_taken_as_resolved": "22%"}, "refractive index": {"bar": "missed, with an error in a change of 11%, against a bar of 3.5% and 22% for predicting no change", "least_change_taken_as_resolved": "13%"}, "mean bond length": {"bar": "missed, with an error in a change of 2.7% among films, against a bar of 2% and 22% for predicting no change", "least_change_taken_as_resolved": "4%"}, "mean coordination number": {"bar": "missed, with an error in a change of 13% (15% among films), against a bar of 10% and 69% for predicting no change", "least_change_taken_as_resolved": "17%"}}, "failed": {"Tauc gap, between like materials": "an error in a change of 29%, against a bar of 9% and 24% for predicting no change"}}, "atoms_in_the_cell": {"Ge": 22, "Se": 15, "Te": 63}, "density_g_per_cm3": 5.253, "youngs_modulus_gpa": 16.457, "mean_coordination": 2.52, "mean_bond_length_angstrom": 2.634, "formation_energy_ev_per_atom": 0.021, "bulk_modulus_gpa": 14.558, "shear_modulus_gpa": 6.274, "failures": [], "structure_from_the_learned_potential": {"cubic_cell_side_angstrom": 14.901, "positions_angstrom": {"Ge": [[14.783, 4.125, 7.057], [14.596, 10.711, 4.665], [8.211, 2.593, 12.485], [12.586, 9.281, 3.813], [8.989, 1.877, 8.833], [2.978, 8.725, 5.515], [7.178, 1.909, 7.118], [8.881, 13.768, 4.205], [1.965, 2.436, 4.091], [1.02, 11.304, 11.086], [6.887, 11.66, 1.511], [3.305, 13.378, 12.324], [4.94, 0.003, 0.515], [4.889, 0.466, 4.32], [8.046, 5.121, 5.148], [0.53, 5.67, 3.436], [3.809, 5.471, 12.354], [8.843, 8.563, 3.952], [11.319, 3.519, 6.54], [12.482, 6.924, 6.821], [12.874, 8.942, 9.785], [4.827, 2.669, 14.069]], "Se": [[10.474, 10.213, 4.475], [0.85, 8.52, 4.544], [9.83, 3.572, 4.69], [13.334, 3.489, 5.288], [11.843, 9.084, 7.628], [14.648, 6.455, 7.662], [4.596, 7.462, 4.248], [0.901, 3.434, 2.242], [3.014, 1.317, 14.864], [4.241, 2.526, 3.37], [6.549, 1.783, 0.561], [8.81, 7.236, 5.94], [4.923, 5.003, 14.4], [1.214, 0.306, 4.686], [11.035, 5.388, 7.958]], "Te": [[3.199, 7.622, 7.91], [12.406, 12.72, 5.418], [14.746, 13.653, 10.943], [3.546, 11.492, 10.559], [5.615, 0.268, 8.354], [13.408, 13.25, 8.038], [0.875, 7.388, 11.42], [9.206, 12.015, 13.23], [3.435, 14.893, 6.431], [5.211, 4.407, 10.452], [1.63, 12.897, 14.279], [12.388, 5.458, 14.792], [8.495, 13.797, 1.604], [1.456, 4.299, 12.439], [12.788, 2.693, 1.467], [2.621, 8.128, 0.539], [5.167, 1.875, 11.562], [12.659, 6.615, 10.965], [3.73, 7.952, 11.672], [6.769, 10.374, 3.997], [3.562, 11.254, 5.598], [12.379, 2.252, 12.114], [2.291, 4.099, 6.109], [12.123, 10.84, 11.402], [5.916, 7.842, 7.738], [14.351, 2.683, 9.161], [3.228, 6.186, 2.555], [12.37, 6.729, 4.24], [0.562, 9.38, 9.355], [9.105, 8.504, 10.53], [9.367, 4.424, 14.192], [11.061, 12.369, 9.365], [10.155, 2.217, 0.876], [8.244, 14.659, 10.096], [9.056, 6.932, 1.887], [2.192, 0.409, 10.908], [14.124, 1.549, 14.033], [10.09, 0.574, 12.373], [11.835, 7.858, 13.38], [6.179, 4.296, 6.769], [11.333, 1.337, 7.922], [1.117, 11.767, 6.786], [4.463, 13.417, 2.606], [8.61, 9.866, 0.043], [7.712, 6.825, 12.228], [12.727, 13.483, 0.057], [14.71, 6.685, 0.979], [0.857, 11.769, 2.554], [11.237, 11.73, 1.512], [5.708, 13.605, 13.271], [7.912, 10.951, 10.826], [2.013, 3.749, 9.76], [6.235, 10.521, 8.211], [7.776, 11.988, 6.067], [4.456, 10.134, 1.055], [12.79, 9.371, 1.202], [11.263, 0.022, 4.195], [6.208, 8.758, 13.955], [7.069, 5.252, 2.742], [14.509, 14.18, 2.223], [0.768, 10.371, 13.512], [7.434, 1.16, 4.554], [8.968, 3.968, 10.317]]}}, "structure_relaxed_by_dft": {"cubic_cell_side_angstrom": 15.067, "positions_angstrom": {"Ge": [[14.944, 4.042, 7.096], [14.89, 10.635, 4.66], [8.109, 3.133, 12.805], [12.728, 9.363, 4.056], [9.125, 2.053, 9.13], [3.029, 8.788, 5.63], [7.313, 1.967, 7.372], [8.881, 14.247, 4.103], [2.03, 2.482, 4.059], [1.068, 11.382, 11.177], [6.948, 11.853, 1.465], [3.43, 13.328, 12.569], [5.023, 14.971, 0.62], [4.989, 0.621, 4.418], [8.196, 5.318, 5.243], [0.647, 5.76, 3.371], [3.754, 5.282, 12.381], [9.059, 8.779, 4.191], [11.419, 3.575, 6.49], [12.787, 6.898, 6.971], [13.025, 8.946, 9.924], [4.803, 2.544, 14.24]], "Se": [[10.692, 10.399, 4.831], [0.839, 8.439, 4.788], [9.959, 3.808, 4.624], [13.481, 3.502, 5.292], [12.124, 9.069, 7.709], [14.868, 6.301, 7.926], [4.686, 7.664, 4.275], [1.006, 3.522, 2.207], [3.056, 1.128, 0.016], [4.325, 2.645, 3.387], [6.581, 1.746, 0.571], [9.037, 7.371, 6.127], [4.72, 4.897, 14.528], [1.377, 0.33, 4.625], [11.249, 5.37, 8.008]], "Te": [[3.347, 7.668, 7.979], [12.684, 13.17, 5.199], [0.046, 13.743, 10.782], [3.645, 11.407, 10.813], [5.827, 0.125, 8.315], [13.278, 13.333, 7.939], [0.945, 7.541, 11.641], [9.283, 12.358, 13.364], [3.478, 0.144, 6.492], [5.279, 4.16, 10.587], [1.548, 13.005, 14.36], [12.719, 5.506, 14.93], [8.639, 14.009, 1.513], [1.442, 4.098, 12.512], [13.165, 2.555, 1.135], [2.668, 8.4, 0.619], [5.266, 1.647, 11.752], [12.558, 6.65, 11.102], [3.781, 7.783, 11.723], [6.984, 10.575, 4.043], [3.475, 11.347, 5.77], [12.164, 2.339, 12.098], [2.273, 4.104, 6.116], [12.092, 10.979, 11.287], [6.047, 8.143, 7.681], [14.501, 2.45, 9.101], [3.368, 6.36, 2.537], [12.644, 6.791, 4.387], [0.61, 9.34, 9.484], [9.024, 8.654, 10.798], [9.598, 4.635, 14.562], [10.968, 12.101, 9.068], [10.385, 2.326, 0.907], [8.776, 14.977, 10.573], [9.4, 7.253, 2.074], [2.544, 0.243, 11.071], [13.991, 1.248, 13.793], [9.856, 0.951, 12.983], [11.814, 7.795, 13.543], [6.403, 4.435, 6.943], [11.294, 1.387, 7.867], [0.921, 11.831, 6.836], [4.628, 13.61, 2.826], [8.694, 10.158, 15.012], [7.301, 7.034, 12.246], [12.564, 13.315, 0.012], [14.969, 6.878, 0.941], [0.879, 11.748, 2.488], [11.156, 11.736, 1.76], [5.828, 13.528, 13.638], [7.82, 11.096, 10.762], [1.931, 3.503, 9.826], [6.331, 10.817, 8.209], [7.857, 12.496, 5.89], [4.445, 10.444, 1.208], [12.752, 9.431, 1.445], [11.295, 0.251, 4.206], [6.25, 8.994, 14.176], [7.241, 5.71, 2.843], [14.439, 14.003, 2.012], [0.69, 10.452, 13.618], [7.509, 1.445, 4.683], [9.336, 4.164, 10.599]]}}, "run_times": ["melt and quench on a learned NEP in LAMMPS, and an anneal on PET-MAD-S 1.6, 6 runs (100 atoms): 629 to 1,076 s each on 4 vCPUs (AMD EPYC, Intel Xeon).", "r²SCAN+rVV10 relaxation in VASP, 6 runs (100 atoms): 776 to 4,186 s each on 16 vCPUs (AMD EPYC, Intel Xeon).", "r²SCAN response to a field in VASP, 3 runs (100 atoms): 2,755 to 3,940 s each on 16 vCPUs (AMD EPYC).", "r²SCAN+rVV10 force constants in VASP, 3 runs (100 atoms): 751 to 841 s each on 16 vCPUs (AMD EPYC).", "r²SCAN+rVV10 elastic constants in VASP, 6 runs (100 atoms): 1,224 to 1,785 s each on 16 vCPUs (AMD EPYC).", "HSE06 levels in VASP, 4 runs (100 atoms): 181 to 327 s each on 16 vCPUs (AMD EPYC).", "r²SCAN optical spectrum in VASP, 4 runs (100 atoms): 449 to 1,029 s each on 16 vCPUs (AMD EPYC, Intel Xeon).", "r²SCAN response to a field in VASP, with no result: 4,227 s on 16 vCPUs (Intel Xeon)."]}